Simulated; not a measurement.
{"formula": "Ca4Au3Ge", "space_group": "Pmm2", "property": "plasma frequency and Fermi velocity", "method": {"name": "r²SCAN", "program": "The DFT code and BoltzTraP2 26.3.1", "known_error": "In our tests on 28 metals, its plasma frequencies missed the measured ones by 13% in the median and were mostly too high, most of all in the magnets Fe and FeSn, at 1.7 and 2.6 times the measured."}, "notes": ["BoltzTraP2 interpolated the bands from 468 irreducible k-points. The sums over the Fermi surface are at 300 K, without spin–orbit coupling. The plasma frequency is Drude's, unscreened. All electrons are taken to have one mean free path λ, which isn't calculated. Correlations that make electrons heavier are left out."], "structure": {"cell": {"a": 3.957, "b": 4.562, "c": 11.105}, "sites": [["Ca", "1a", 0, 0, 0], ["Ca", "1b", 0, 0.5, 0.2764], ["Ca", "1c", 0.5, 0, 0.4923], ["Ca", "1d", 0.5, 0.5, 0.7804], ["Au", "1a", 0, 0, 0.7163], ["Au", "1b", 0, 0.5, 0.5591], ["Au", "1c", 0.5, 0, 0.2144], ["Ge", "1d", 0.5, 0.5, 0.0578]], "relaxed_in": "r²SCAN", "starting_structure": "a calculated one from the Alexandria database"}, "values": {"plasma_frequency_eV": 3.54, "rms_fermi_velocity_1e5_m_per_s": 5.01, "resistivity_times_mean_free_path_1e-16_ohm_m2": 21.4, "lowest_plasma_frequency_eV": 2.43, "highest_plasma_frequency_eV": 4.53, "resistivity_times_mean_free_path_along_best_axis_1e-16_ohm_m2": 13.2, "resistivity_times_mean_free_path_along_worst_axis_1e-16_ohm_m2": 41.1}, "ground_state": {"method": "r²SCAN", "program": "dft", "energy_above_hull_meV_per_atom": 41, "magnetic_order": "none"}, "notes_on_the_results": {"notes": ["The plasma frequency is 4.53 eV along a, 3.33 along b and 2.43 along c, with a root mean square of 3.54. On their own k-mesh, these sums have 0.48 states per eV and atom at the Fermi level.", "The resistivity times λ is 13.2 × 10⁻¹⁶ Ω m² along a, 24.8 along b and 41.1 along c, with a harmonic mean of 21.4."]}, "run_times": {"this_property": ["r²SCAN single point with band energies (8 atoms, 240 k-points, bands at 80 k-points): 29 s on 4 vCPUs (AMD EPYC).", "r²SCAN single point with band energies, 4 runs (8 atoms, 240 k-points): from 18 s (bands at 195 k-points) to 54 s (bands at 320 k-points) on 16 vCPUs (Intel Xeon), summing to 2.1 min.", "BoltzTraP2, band interpolation and Boltzmann transport, 3 runs (8 atoms): from 5 s (6 bands, 80 irreducible k-points) to 6 s (8 bands, 468 irreducible k-points) on 4 vCPUs (AMD EPYC), summing to 16 s.", "Together these used 36 vCPU-minutes."]}}